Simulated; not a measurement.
{"material": "ZrO2 with Y on 12.5% of the cation sites and Nb on 12.5% of the cation sites, stress-free", "series": ["Fluorite oxides with 4 Y on cation sites and 4 Nb on cation sites, in a cell of 32 formula units, stress-free: the host changes", "ZrO2 with 4 X on cation sites and 4 Nb on cation sites, in a cell of 32 formula units, stress-free: the element X changes", "ZrO2 with n Y on cation sites and n Nb on cation sites, in a cell of 32 formula units, stress-free: the number n changes"], "method": "Plane-wave PAW DFT in our DFT code, with static nuclei, in a neutral periodic cell of 32 formula units, Zr24Y4Nb4O64. Structures were searched with the learned potential PET-MAD, which also proposed the steps, and relaxed on r²SCAN+rVV10's forces at the k-point (¼, ¼, ¼). Values in r²SCAN, PBEsol and LDA are each relaxed again in that functional, on its own lattice, and HSE06's are single points on the r²SCAN+rVV10 structures. Energies, gaps and charges are taken on four k-points that include Γ, after a search for lower electronic states, which also tries spin in the main method, and in the others if the gap is narrow. A gap is between the last filled and the first empty level there, a defect's included. The smooth cutoff is centred at 570 eV, or 510 eV in HSE06. The cell's edges are free and its angles held, but for the monoclinic phase's own. The polar phase's long axis is a, its polar and spacer layers alternate along b, and its polar axis is c. Space groups are those of the pure oxides. Each phase was tested for a plateau by relaxing its atoms further, towards 0.001 eV/Å, and then its cell if they moved, and any fall of over 0.5 meV per formula unit was kept. The cations are in one fixed quasi-random arrangement. Coordinations are Hoppe's effective ones, with their weighted bond lengths. The search for the tetragonal phase leans against forms in which Hf and Zr lose their eighth bond, and of two searches for a sevenfold phase, one that keeps it whole is preferred to one that half collapses. Two cells' levels are lined up by the mean electrostatic potential at their O atoms. There is no vibrational, surface or interface energy.", "known_errors": ["The checks against measurements give mean differences, for r²SCAN+rVV10 unless another method is named. Our marks were set beforehand. A value's is in brackets, and changes between compositions or stresses have to be within 50% of their size, with 80% going the right way.", "The polar phase's lattice constants, against measured ones of HfO2 with Ce, Y or Zr and of ZrO2: 0.6% off on 16 values (mark 1%). This met our marks.", "The HSE06 gap, against a film of Hf0.5Zr0.5O2: 6% too high on 1 value (mark 10%). This met our marks.", "The tetragonal phase's energy over the monoclinic's at 0 K, against the heats of that change in hot HfO2 and ZrO2: 28% too high on 2 values (mark 30%); the change is 98% off. This missed our marks.", "Whether the dopants with which one lab found a high remanent polarisation (Y, La, Sr, Ba, Nd, Sm and Er) favour polar over monoclinic HfO2, at 6.25%, more than those with a low one (Al, Ga, In, Mg, Co and Ni): 42 of 42 pairs go the right way. This met our marks. The order within either group wasn't tested.", "Which way HfO2's phases move with more Y, Sr, Ba, Mg or Ce, against experiment: 5 of 6 go the right way. This met our marks. The wrong one is Mg's.", "Other dopants weren't checked, nor the effects of vacancies or strain.", "VASP's r²SCAN+rVV10 differs by 6% on 23 energies (of 36 meV per formula unit on average).", "In undoped crystals, on 33 energies (of 47 meV per formula unit on average), the differences from the RPA are 6% for r²SCAN+rVV10, 33% for r²SCAN, 13% for PBEsol, 35% for LDA and 50% for HSE06.", "A doped cell's stress-free phases are searched twice, the second time harder. So a lower form may remain.", "Another quasi-random arrangement of the dopants changed 84 energies between phases by 24% on average, and 28 meV per formula unit at most."], "energy_over_the_polar_phase_meV_per_formula_unit": {"monoclinic (P2₁/c)": {"r²SCAN+rVV10": -15.8, "r²SCAN": -30.5, "PBEsol": -35.2, "LDA": -22.9, "HSE06": -40.7, "methods_agree_on_the_sign": "yes"}, "antipolar orthorhombic (Pbca)": {"r²SCAN+rVV10": -10.4, "r²SCAN": -5.2, "PBEsol": -8.2, "LDA": -11.1, "HSE06": -2.3, "methods_agree_on_the_sign": "yes"}, "tetragonal (P4₂/nmc)": {"r²SCAN+rVV10": -23.3, "r²SCAN": -21.1, "PBEsol": -18.3, "LDA": -27.8, "HSE06": -21.0, "methods_agree_on_the_sign": "yes"}}, "lowest_of_these": {"r²SCAN+rVV10": "tetragonal", "r²SCAN": "monoclinic", "PBEsol": "monoclinic", "LDA": "tetragonal", "HSE06": "monoclinic"}, "r²SCAN+rVV10_over_the_polar_phase_in_two_other_quasi_random_arrangements_searched_once_meV_per_formula_unit": [{"monoclinic": -32.6, "antipolar": -11.1, "tetragonal": -1.6}, {"monoclinic": -25.5, "antipolar": -9.1, "tetragonal": -6.7}], "changes": {"from": "ZrO2, stress-free", "the monoclinic (P2₁/c) phase's energy over the polar phase's, in meV per formula unit": {"r²SCAN+rVV10": 18.4, "r²SCAN": 19.9, "PBEsol": 17.5, "LDA": 16.6, "HSE06": 22.0, "methods_agree_on_the_sign": "yes"}, "the antipolar orthorhombic (Pbca) phase's energy over the polar phase's, in meV per formula unit": {"r²SCAN+rVV10": 3.4, "r²SCAN": 4.8, "PBEsol": 3.0, "LDA": 2.1, "HSE06": 5.1, "methods_agree_on_the_sign": "yes"}, "the tetragonal (P4₂/nmc) phase's energy over the polar phase's, in meV per formula unit": {"r²SCAN+rVV10": -50.1, "r²SCAN": -51.5, "PBEsol": -44.3, "LDA": -37.9, "HSE06": -52.7, "methods_agree_on_the_sign": "yes"}, "the polar phase's gap, in eV": {"r²SCAN+rVV10": -0.9, "r²SCAN": -0.87, "PBEsol": -0.79, "LDA": -0.83, "HSE06": -0.93, "methods_agree_on_the_sign": "yes"}, "the polar phase's last filled and first empty levels, in eV": {"HSE06": [0.07, -0.87]}}, "phases": {"polar orthorhombic (Pca2₁)": {"search": "PET-MAD relaxed 51 starts, of which 50 kept this phase, and r²SCAN+rVV10 refined 2.", "r²SCAN+rVV10": {"a_b_c_A": [5.283, 5.075, 5.102], "volume_per_cation_site_A3": 34.19, "by_element": {"Y": {"coordination": 6.7, "bond_A": 2.261, "bader_charge_e": 2.25}, "Zr": {"coordination": 6.7, "bond_A": 2.146, "bader_charge_e": 2.69}, "Nb": {"coordination": 6.2, "bond_A": 2.033, "bader_charge_e": 2.87}, "O": {"coordination": 3.3, "bond_A": 2.135, "bader_charge_e": -1.33}}, "mean_anion_shifts_from_fluorite_A": {"tetragonal_along_a": 0.36, "polar_along_c": 0.282, "antipolar_along_c": 0.274}, "rms_shift_from_the_pure_phase_A": 0.1}, "r²SCAN": {"a_b_c_A": [5.304, 5.087, 5.118]}, "PBEsol": {"a_b_c_A": [5.268, 5.064, 5.09]}, "LDA": {"a_b_c_A": [5.22, 5.029, 5.048]}, "gap_eV": {"r²SCAN+rVV10": 3.5, "r²SCAN": 3.53, "PBEsol": 3.08, "LDA": 3.07, "HSE06": 4.59}}, "monoclinic (P2₁/c)": {"search": "PET-MAD relaxed 51 starts, of which 51 kept this phase, and r²SCAN+rVV10 refined 2.", "r²SCAN+rVV10": {"a_b_c_A": [5.288, 5.134, 5.249], "angles_deg": [90.0, 90.0, 98.9], "volume_per_cation_site_A3": 35.19, "by_element": {"Y": {"coordination": 6.7, "bond_A": 2.249, "bader_charge_e": 2.23}, "Zr": {"coordination": 6.7, "bond_A": 2.143, "bader_charge_e": 2.68}, "Nb": {"coordination": 6.4, "bond_A": 2.042, "bader_charge_e": 2.87}, "O": {"coordination": 3.3, "bond_A": 2.137, "bader_charge_e": -1.32}}}, "r²SCAN": {"a_b_c_A": [5.346, 5.164, 5.236], "angles_deg": [90.0, 90.0, 99.3]}, "PBEsol": {"a_b_c_A": [5.303, 5.138, 5.225], "angles_deg": [90.0, 90.0, 99.5]}, "LDA": {"a_b_c_A": [5.236, 5.091, 5.198], "angles_deg": [90.0, 90.0, 99.3]}, "gap_eV": {"r²SCAN+rVV10": 3.34, "r²SCAN": 3.32, "PBEsol": 2.88, "LDA": 2.91, "HSE06": 4.39}, "last_filled_and_first_empty_levels'_shifts_from_the_polar_phase_eV": {"HSE06": [-0.02, -0.22]}}, "antipolar orthorhombic (Pbca)": {"search": "PET-MAD relaxed 51 starts, of which 51 kept this phase, and r²SCAN+rVV10 refined 2.", "r²SCAN+rVV10": {"a_b_c_A": [5.264, 5.044, 5.101], "volume_per_cation_site_A3": 33.86, "by_element": {"Y": {"coordination": 6.8, "bond_A": 2.261, "bader_charge_e": 2.25}, "Zr": {"coordination": 6.8, "bond_A": 2.15, "bader_charge_e": 2.69}, "Nb": {"coordination": 6.6, "bond_A": 2.048, "bader_charge_e": 2.88}, "O": {"coordination": 3.3, "bond_A": 2.14, "bader_charge_e": -1.33}}}, "r²SCAN": {"a_b_c_A": [5.274, 5.058, 5.116]}, "PBEsol": {"a_b_c_A": [5.252, 5.034, 5.088]}, "LDA": {"a_b_c_A": [5.214, 4.998, 5.046]}, "gap_eV": {"r²SCAN+rVV10": 3.4, "r²SCAN": 3.4, "PBEsol": 2.98, "LDA": 2.99, "HSE06": 4.48}, "last_filled_and_first_empty_levels'_shifts_from_the_polar_phase_eV": {"HSE06": [-0.07, -0.17]}}, "tetragonal (P4₂/nmc)": {"search": "PET-MAD relaxed 51 starts, of which 51 kept this phase, and r²SCAN+rVV10 refined 2.", "r²SCAN+rVV10": {"a_b_c_A": [5.124, 5.198, 5.108], "volume_per_cation_site_A3": 34.01, "by_element": {"Y": {"coordination": 7.8, "bond_A": 2.313, "bader_charge_e": 2.27}, "Zr": {"coordination": 6.7, "bond_A": 2.156, "bader_charge_e": 2.7}, "Nb": {"coordination": 4.3, "bond_A": 1.914, "bader_charge_e": 2.83}, "O": {"coordination": 3.1, "bond_A": 2.132, "bader_charge_e": -1.33}}, "rms_shift_from_the_pure_phase_A": 0.18, "share_of_Hf_and_Zr_with_eight_bonds_of_those_that_vacancies_allow": 1}, "r²SCAN": {"a_b_c_A": [5.134, 5.222, 5.119]}, "PBEsol": {"a_b_c_A": [5.113, 5.175, 5.095]}, "LDA": {"a_b_c_A": [5.074, 5.114, 5.055]}, "gap_eV": {"r²SCAN+rVV10": 3.75, "r²SCAN": 3.77, "PBEsol": 3.32, "LDA": 3.26, "HSE06": 4.85}, "last_filled_and_first_empty_levels'_shifts_from_the_polar_phase_eV": {"HSE06": [-0.13, 0.13]}}, "non-polar orthorhombic (Pbcn)": {"search": "PET-MAD relaxed 51 starts, of which 40 kept this phase, and r²SCAN+rVV10 refined 5.", "not_found": "In r²SCAN+rVV10 it relaxed to a structure nearer to the tetragonal phase. It ended 0.18 Å rms from the pure tetragonal phase, with 0 atoms over 0.7 Å from its sites, and 10% of the way to the polar phase. That end lies at -23.3 meV per formula unit from the polar phase."}}, "r²SCAN+rVV10_structure_of_the_polar_phase": {"cell_A": [[10.566, 0.0, 0.0], [0.0, 10.149, 0.0], [0.0, 0.0, 10.203]], "fractional_positions": {"Y": "0.0111 0.0064 0.0038; 0.4884 0.2427 0.2536; 0.5157 0.5049 0.5026; 0.7620 0.7457 0.9971", "Zr": "0.0172 0.0067 0.5012; 0.9884 0.2429 0.2536; 0.9893 0.2413 0.7524; 0.0132 0.5070 0.0014; 0.0156 0.5063 0.4996; 0.9840 0.7415 0.2519; 0.9828 0.7416 0.7478; 0.2365 0.0090 0.2475; 0.2348 0.0087 0.7504; 0.2638 0.2384 0.9973; 0.2679 0.2381 0.4996; 0.2331 0.5083 0.7551; 0.2654 0.7437 0.0009; 0.2637 0.7424 0.5017; 0.5168 0.0139 0.9985; 0.5149 0.0062 0.4965; 0.4832 0.2407 0.7484; 0.5139 0.5082 0.9992; 0.4866 0.7417 0.2503; 0.7367 0.0101 0.2491; 0.7374 0.0096 0.7513; 0.7636 0.2447 0.9989; 0.7658 0.2377 0.4969; 0.7659 0.7399 0.4972", "Nb": "0.2332 0.5095 0.2500; 0.4814 0.7438 0.7517; 0.7326 0.5110 0.2452; 0.7350 0.5076 0.7492", "O": "0.1359 0.1527 0.1311; 0.1176 0.1416 0.3766; 0.1347 0.1418 0.6257; 0.1231 0.1495 0.8719; 0.0673 0.4166 0.1884; 0.1863 0.4093 0.4196; 0.0676 0.4076 0.6774; 0.1818 0.4102 0.9319; 0.1413 0.6378 0.1299; 0.1141 0.6408 0.3761; 0.1373 0.6394 0.6256; 0.1122 0.6421 0.8779; 0.0770 0.9023 0.1885; 0.1855 0.9079 0.4336; 0.0703 0.9070 0.6771; 0.1926 0.9079 0.9265; 0.3773 0.1063 0.1209; 0.3660 0.0934 0.3785; 0.3846 0.1018 0.6266; 0.3695 0.1065 0.8732; 0.3099 0.3594 0.1808; 0.4319 0.3236 0.4468; 0.3171 0.3429 0.6831; 0.4322 0.3412 0.9338; 0.3849 0.6051 0.1282; 0.3545 0.6039 0.3711; 0.3897 0.6174 0.6364; 0.3626 0.6090 0.8780; 0.3238 0.8423 0.1752; 0.4354 0.8329 0.4313; 0.3200 0.8387 0.6847; 0.4394 0.8370 0.9197; 0.6378 0.1395 0.1209; 0.6243 0.1366 0.3797; 0.6342 0.1381 0.6265; 0.6141 0.1553 0.8755; 0.5784 0.4168 0.1732; 0.6901 0.4026 0.4100; 0.5765 0.4083 0.6951; 0.6890 0.4187 0.9257; 0.6345 0.6388 0.1310; 0.6231 0.6446 0.3713; 0.6445 0.6403 0.6338; 0.6041 0.6420 0.8672; 0.5712 0.9052 0.1738; 0.6820 0.9054 0.4288; 0.5630 0.8933 0.6789; 0.6788 0.9247 0.9218; 0.8795 0.1221 0.1319; 0.8695 0.1036 0.3778; 0.8872 0.1136 0.6258; 0.8600 0.1159 0.8714; 0.8182 0.3575 0.1819; 0.9364 0.3361 0.4357; 0.8147 0.3533 0.6821; 0.9373 0.3378 0.9354; 0.8838 0.6044 0.1279; 0.8624 0.5991 0.3711; 0.8830 0.6037 0.6218; 0.8628 0.5907 0.8648; 0.8285 0.8504 0.1831; 0.9358 0.8341 0.4333; 0.8170 0.8449 0.6733; 0.9340 0.8334 0.9139"}}, "run_times": ["one phase's search with PET-MAD, and its r²SCAN+rVV10 relaxations in our DFT code, 3 runs (96 atoms): 230 to 352 s each on 4 vCPUs (AMD EPYC).", "one phase's search with PET-MAD, and its r²SCAN+rVV10 relaxations in our DFT code, 17 runs (96 atoms): 185 to 1,002 s each on 8 vCPUs (AMD EPYC).", "tighter r²SCAN+rVV10 relaxations of the phases in our DFT code, 12 runs (96 atoms): 58 to 144 s each on 8 vCPUs (Intel Xeon).", "r²SCAN+rVV10 single points in our DFT code, with a search for lower electronic states and Bader charges (96 atoms): 768 s on 16 vCPUs (AMD EPYC).", "the phases, bands and saddle relaxed again in r²SCAN, in our DFT code, with steps from PET-MAD (96 atoms): 2,003 s on 8 vCPUs (AMD EPYC).", "tighter r²SCAN relaxations of the phases in our DFT code (96 atoms): 197 s on 8 vCPUs (Intel Xeon).", "r²SCAN single points in our DFT code, with a search for lower electronic states (96 atoms): 350 s on 16 vCPUs (AMD EPYC).", "the phases, bands and saddle relaxed again in PBEsol, in our DFT code, with steps from PET-MAD (96 atoms): 1,251 s on 8 vCPUs (AMD EPYC).", "tighter PBEsol relaxations of the phases in our DFT code (96 atoms): 138 s on 8 vCPUs (AMD EPYC).", "PBEsol single points in our DFT code, with a search for lower electronic states (96 atoms): 98 s on 16 vCPUs (AMD EPYC).", "the phases, bands and saddle relaxed again in LDA, in our DFT code, with steps from PET-MAD (96 atoms): 1,653 s on 8 vCPUs (AMD EPYC).", "tighter LDA relaxations of the phases in our DFT code (96 atoms): 152 s on 8 vCPUs (Intel Xeon).", "LDA single points in our DFT code, with a search for lower electronic states (96 atoms): 75 s on 16 vCPUs (AMD EPYC).", "HSE06 single points in our DFT code, with a search for lower electronic states (96 atoms): 63 s on one H200.", "r²SCAN+rVV10 single points in our DFT code, with a search for lower electronic states, 2 runs (96 atoms): 130 to 145 s each on 16 vCPUs (AMD EPYC)."]}